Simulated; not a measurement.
{"formula": "CaGaGe", "space_group": "P6_3/mmc", "property": "relaxed structure and formation energy", "method": {"name": "r²SCAN", "program": "dft", "known_error": "On alloys and other crystals with few anions or none in our tests, it missed measured formation enthalpies by 0.05 eV per atom and volumes by 1.5% on average. Its competing phases and elements may have used one too. Put on one zero, their energies agreed within 0.13 meV per atom in nine of ten, but about one magnetic run in fifty ended in another state."}, "notes": ["A learned potential took the relaxation's first steps, and DFT finished it. No distortion of lower symmetry was looked for, except any that an order of spins or orbitals brings, so the crystal may be unstable against one.", "The hull is built from a list of measured and predicted phases of these elements, in the same method. Most of those were relaxed by a learned potential and then loosely by DFT, which in a few left the potential's cell as it was.", "The states at the Fermi level are averaged over about 0.1 eV.", "A label such as Ca1 counts that element's sites, in the structure's order.", "The formation energy is relative to fcc Ca, α-Ga and diamond Ge."], "caution": "Some of these results are doubtful; see the notes after them.", "structure": {"cell": {"a": 4.186, "c": 17.503}, "sites": [["Ca", "2a", 0, 0, 0], ["Ca", "2b", 0, 0, 0.25], ["Ga", "4f", "1/3", "2/3", 0.152], ["Ge", "4f", "1/3", "2/3", 0.6113]], "relaxed_in": "r²SCAN", "before_relaxation": {"source": "a measured one from the Crystallography Open Database", "space_group": "P6_3/mmc", "cell": {"a": 4.225, "c": 17.315}, "sites": [["Ca", "2a", 0, 0, 0], ["Ca", "2b", 0, 0, 0.25], ["Ga", "4f", "1/3", "2/3", 0.1467], ["Ge", "4f", "1/3", "2/3", 0.6145]]}}, "values": {"formation_energy_eV_per_atom": -0.619, "energy_above_hull_meV_per_atom": 0, "cohesive_energy_eV_per_atom": 3.55, "band_gap_eV": 0.0, "states_at_fermi_level_per_eV_per_atom": 0.24, "unenhanced_sommerfeld_coefficient_mJ_per_K2_per_mol_of_atoms": 0.56, "density_g_per_cm3": 4.56, "volume_Å3_per_atom": 22.13, "magnetic_order": "none", "dimensions_of_bonding": 3, "is_polar": false, "nearest_neighbours_Å": {"Ga–Ge": 2.52, "Ca–Ga": 2.96, "Ca–Ge": 3.1}, "neighbours": {"Ca1": "6 Ge at 3.10 Å and 6 Ga at 3.59 Å", "Ca2": "6 Ga at 2.96 Å and 6 Ge at 3.43 Å", "Ga": "3 Ge at 2.52 Å, 6 Ca (3 at 2.96 and 3 at 3.59 Å) and 1 Ga at 3.43 Å", "Ge": "3 Ga at 2.52 Å and 6 Ca (3 at 3.10 and 3 at 3.43 Å)"}, "lowest_mixture_of_other_formulas": [{"formula": "Ca3Ga4Ge2", "space_group": "C2/m", "share_of_atoms": 0.75, "formation_energy_eV_per_atom": -0.609, "structure_is_from": "Alexandria"}, {"formula": "CaGe2", "space_group": "R-3m", "share_of_atoms": 0.25, "formation_energy_eV_per_atom": -0.56, "structure_is_from": "the Materials Project"}], "energy_above_that_mixture_meV_per_atom": -22}, "measured": ["Measured at an unlisted temperature: a = 4.225 Å and c = 17.315 Å (Czybulka et al., Zeitschrift für anorganische und allgemeine Chemie 579, 151, 1989; COD 1539877). The relaxed volume is 0.8% smaller. In the measured cell, the relaxed fractional coordinates put every atom within 0.10 Å of its measured place.", "Measured: volume 22.31 Å³/atom (diffraction)."], "notes_on_the_results": {"notes": ["Learned potentials relaxed some other structures of this formula and put them higher, and DFT didn't calculate them, so one may still be lower. The nearest is in space group P-6m2, and is estimated to lie about 55 meV per atom higher.", "The relaxed crystal is itself among the listed phases, one from the Materials Project, and the Materials Project or the COD lists a sample in its space group.", "No moments survive from a start with parallel spins.", "Its electrons could fill whole bands, but these overlap the next by at least 1.08 eV."]}, "run_times": {"relaxation_and_ground_state": ["r²SCAN single point, 4 runs (12 atoms): from 10 s (162 k-points, light settings) to 16 s (72 k-points, spin-polarised) on 4 vCPUs (AMD EPYC), summing to 56 s.", "r²SCAN relaxation (12 atoms, 243 k-points, 5 steps): 7 s on 16 vCPUs (AMD EPYC).", "r²SCAN single point with band energies (12 atoms, 300 k-points, bands at 96 k-points): 11 s on 16 vCPUs (AMD EPYC).", "Together these used 8.5 vCPU-minutes."]}}